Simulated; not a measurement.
{"formula": "La2Rh3AuSn4", "space_group": "P-4m2", "property": "Mössbauer parameters", "of": {"nucleus": "197Au"}, "method": {"name": "r²SCAN", "program": "dft", "known_error": "Those of linear gold(I) were 11 to 38% too small, and those of square-planar gold(III) up to 1.9 mm/s off, most of all where the measured one is near zero."}, "notes": ["Spin–orbit coupling is left out, which can move the gradients at and beside Au and Sn. In our tests it moved some heavy elements' by next to nothing, and Bi's in Bi₂Se₃ by over half.", "The line was fitted to shifts from −1.47 to +2.45 mm/s, so one outside that range may be further off."], "values": {"sites": {"Au": {"isomer_shift_mm_per_s": null, "quadrupole_splitting_mm_per_s": 0.43, "Vzz_1e21_V_per_m2": 4.05, "asymmetry": 0, "Vzz_axis": "along c"}}}, "structure": {"cell": {"a": 4.608, "c": 10.581}, "sites": [["La", "2g", 0, 0.5, 0.2499], ["Rh", "1a", 0, 0, 0], ["Rh", "2g", 0, 0.5, 0.624], ["Au", "1b", 0.5, 0.5, 0], ["Sn", "1c", 0.5, 0.5, 0.5], ["Sn", "1d", 0, 0, 0.5], ["Sn", "2g", 0, 0.5, 0.8664]], "relaxed_in": "r²SCAN", "starting_structure": "a calculated one from the Alexandria database"}, "ground_state": {"method": "r²SCAN", "program": "dft", "energy_above_hull_meV_per_atom": 33, "magnetic_order": "none"}, "notes_on_the_results": {"notes": ["The parameters are for atoms at rest. Velocities are for the γ ray of 77.3 keV. The splitting has the sign of eQVzz, for the ground level's tabulated quadrupole moment Q of +547 mb (Stone, IAEA, INDC(NDS)-0833, 2021).", "At Au the isomer shift comes out as +2.82 mm/s.", "By Löwdin's projections in the DFT code, Au's d orbitals hold 9.61 electrons, and dxy + dx²−y² − (dxz + dyz)/2 − dz² is +0.01, with z along the axis of Vzz. These counts move charge from anions to cations, so they compare only between sites with like neighbours, and to about 0.03 electron. A positive imbalance makes Vzz more positive, but uneven p orbitals, which aren't counted, often outweigh it.", "The isomer shift is against a source in Pt, from the density at the nucleus by a straight line that is fitted to the measured shifts of 12 sites. It misses those by nearly a fifth of their range, so the shift isn't given as a value."]}, "run_times": {"this_property": ["r²SCAN single point with electric field gradients (10 atoms, 1,800 k-points): 3.0 min on 4 vCPUs (Intel Xeon).", "r²SCAN single point with electric field gradients on a coarser k-mesh as a check (10 atoms, 784 k-points): 48 s on 4 vCPUs (Intel Xeon).", "r²SCAN single point (10 atoms, 384 k-points): 53 s on 4 vCPUs (AMD EPYC).", "Together these used 19 vCPU-minutes."]}}